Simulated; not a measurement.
{"formula": "Sr2AuZn", "space_group": "Amm2", "property": "Mössbauer parameters", "of": {"nucleus": "197Au"}, "method": {"name": "r²SCAN", "program": "dft", "known_error": "Those of linear gold(I) were 11 to 38% too small, and those of square-planar gold(III) up to 1.9 mm/s off, most of all where the measured one is near zero."}, "notes": ["Spin–orbit coupling is left out, which can move the gradients at and beside Au. In our tests it moved some heavy elements' by next to nothing, and Bi's in Bi₂Se₃ by over half.", "The line was fitted to shifts from −1.47 to +2.45 mm/s, so one outside that range may be further off."], "structure": {"cell": {"a": 4.557, "b": 4.557, "c": 11.674}, "sites": [["Sr", "2a", 0, 0, 0], ["Sr", "2b", 0.5, 0, 0.2847], ["Au", "2a", 0, 0, 0.7041], ["Zn", "2b", 0.5, 0, 0.5833]], "relaxed_in": "r²SCAN", "starting_structure": "a calculated one from the Alexandria database"}, "values": {"sites": {"Au": {"isomer_shift_mm_per_s": null, "quadrupole_splitting_mm_per_s": 1.96, "Vzz_1e21_V_per_m2": 16.8, "asymmetry": 0.8, "Vzz_axis": "along b"}}}, "ground_state": {"method": "r²SCAN", "program": "dft", "energy_above_hull_meV_per_atom": 4, "magnetic_order": "none"}, "notes_on_the_results": {"notes": ["The parameters are for atoms at rest. Velocities are for the γ ray of 77.3 keV. The splitting has the sign of eQVzz, for the ground level's tabulated quadrupole moment Q of +547 mb (Stone, IAEA, INDC(NDS)-0833, 2021).", "At Au the isomer shift comes out as +6.18 mm/s.", "By Löwdin's projections in the DFT code, Au's d orbitals hold 9.71 electrons, and dxy + dx²−y² − (dxz + dyz)/2 − dz² is 0.00, with z along the axis of Vzz. These counts move charge from anions to cations, so they compare only between sites with like neighbours, and to about 0.03 electron. A positive imbalance makes Vzz more positive, but uneven p orbitals, which aren't counted, often outweigh it.", "The isomer shift is against a source in Pt, from the density at the nucleus by a straight line that is fitted to the measured shifts of 12 sites. It misses those by nearly a fifth of their range, so the shift isn't given as a value."]}, "run_times": {"this_property": ["r²SCAN single point with electric field gradients (4 atoms, 8,400 k-points): 5.4 min on 4 vCPUs (Intel Xeon).", "r²SCAN single point with electric field gradients on a coarser k-mesh as a check (4 atoms, 3,234 k-points): 1.9 min on 4 vCPUs (Intel Xeon).", "r²SCAN single point (4 atoms, 1,760 k-points): 56 s on 4 vCPUs (AMD EPYC).", "Together these used 33 vCPU-minutes."]}}